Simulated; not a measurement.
{"property": "hyperfine couplings of a paramagnetic defect, as ESR and ENDOR would see them", "host": "diamond", "formula": "C", "defect": "Ge on a site of C next to Mg on a site of C", "symbol": "Ge_C–Mg_C", "charge": -1, "spin_S": "1/2", "method": "Every coupling is calculated by DFT, and not measured, in the plane-wave PAW program VASP 6.6.1 (a patched build), with the tensors as in Szász, Hornos, Marsman and Gali (Phys. Rev. B 88, 075202). Each is under its method's name: the screened hybrid HSE06; DD-PBE0, an unscreened hybrid with a share of 1/ε∞ = 0.173 of exact exchange (with ε∞ from r²SCAN in our DFT code); the meta-GGA r²SCAN; or the GGA PBEsol. With less exact exchange a trapped carrier tends to spread further. The cell has 216 sites, on r²SCAN's lattice from our DFT code, with the Γ point alone, a cutoff of 405 eV and the PAW files C, Ge_d_GW and Mg_pv. The starting structure and the spin came from an earlier search over sites, shapes and spins, in r²SCAN and HSE06 in our DFT code. HSE06 relaxed it at that spin, aiming at forces under 0.05 eV/Å. Each method was then made self-consistent at that one structure and spin, from HSE06's orbitals. The contact term includes VASP's perturbative term for the core's polarisation at C, which VASP finds with a GGA's potential in every method. It leaves out the frozen core's polarisation at Ge and Mg. The calculation is scalar-relativistic, with no spin–orbit coupling, and so has no g shift and no orbital term. It has no vibrations either. Nuclear spins, moments and abundances are from EasySpin's table, after Stone (IAEA INDC(NDS)-0658 and 0650).", "lab_check": "For nuclei other than transition-metal guests' own, the method passed its check against 73 measured couplings of 45 centres: HSE06's median error in a coupling's size was 7%, with 65 within 30%. DD-PBE0's was 7%, r²SCAN's 10% and PBEsol's 19%. HSE06's median error in 16 measured quadrupole couplings' sizes was 8%, and 58 of 71 centres had the point group of their source's model. Signs weren't checked, and many of the measured values were read from abstracts or from others' tables. Another 8 measured centres have no finished calculation.", "known_error": "In tests in HSE06 on a few centres, the largest coupling of the atom with the most spin changed by up to 7% in a cell twice as large (5 centres, in SiC, AlN, Si₃N₄ and HfO₂), by up to 3% with a higher cutoff and finer grids (9 centres), and by under 1% when relaxed further (10). In the first two of those tests, weaker couplings changed by up to 11% and 6%. All of those were at the Γ point. For five more centres in smaller cells of InGaZnO₄, In₂O₃ and ZnO, three of them at a mean-value point, the higher cutoff and finer grids changed none by over 4%. In narrower gaps the spin reaches further, and the errors are larger: for Se⁺ in Si, in PBEsol, 512 sites on a mesh changed the nearest Si's coupling by about 20%, and a weaker one by over a factor of two. Each PAW file was tested on a few small radicals or free ions, against all-electron X2C in PySCF in the same functional, with the coupling's operator by our own code. Each isotope below has VASP's error in a for the worst test with s-like spin, and for the worst with pure p or d spin, whose a comes from polarisation alone, where there was such a test. Those errors are percentages of the all-electron HSE06 value, and a positive one lies on the side away from zero. With p or d spin, much of r²SCAN's and PBEsol's difference from HSE06 in a is this error in the core's treatment, so b and the atoms' spins compare the functionals more fairly. The field gradients weren't tested in that way. Quadrupole couplings of B, Zn, Ga, Ge and In may be somewhat off. Searching 61 defects again, with three times the random moves, found a lower state at 7 of their 183 stable charges (4%).", "definitions": "Couplings are for H = S·A·I, with the state's whole spin S, and include the sign of the isotope's magnetic moment. The isotropic part a is the contact term. The axial part b is half of the dipolar principal value of largest size, so an axial tensor has a + 2b along its axis and a − b across it. At g = 2, 28.0 MHz splits a line by 1 mT. Vzz is the electric field gradient's principal value of largest size, and η is |Vxx − Vyy|/|Vzz|. In the methods other than HSE06, b and Vzz are from the principal values whose axes lie nearest to HSE06's. An atom's spin is the net spin, in electrons, of all the space that is nearer to it than to any other atom, so a vacancy's is shared among its neighbours. The parts by angular momentum are those within its PAW sphere, which misses much of a diffuse orbital and can take in some of a neighbour's. Places are in Å from the defect's middle. They and the axes are in the Cartesian frame of the primitive cell below. A small v is a vacancy.", "structure_in_HSE06": {"in_words": "One Ge lies 0.38 Å from a 4-fold site of C, with 6 C at 1.86 to 2.38 Å and 1 Mg at 2.25 Å. One Mg lies between the sites, with 9 C at 1.81 to 2.22 Å and 1 Ge at 2.25 Å. A 4-fold site of C is empty, 1.17 Å from the Ge and 1.09 Å from the Mg. Those two atoms are 2.25 Å apart. Of the host's other atoms, these have drawn apart: C–C from 1.54 to 2.25 Å.", "atoms_as_element_x_y_z_spin": ["Ge -0.66 0.66 -0.66 0.01", "Mg 0.67 -0.58 0.67 0.02", "C 0.71 1.23 0.70 0.41", "C 0.94 -1.04 -1.11 0.00", "C -1.11 -1.04 0.94 0.00", "C 1.94 -0.19 1.95 0.32", "C -1.90 1.80 0.12 0.01", "C 0.12 1.80 -1.90 0.01", "C -1.84 -0.21 -1.84 0.00", "C -0.09 -1.92 1.81 0.01", "C 1.81 -1.92 -0.09 0.01", "C 2.72 -1.00 0.90 0.00", "C 0.90 -1.00 2.72 0.00"]}, "spin_on_all_atoms_by_element": {"HSE06": {"C": 0.96, "Ge": 0.01, "Mg": 0.02}, "DD-PBE0": {"C": 0.96, "Ge": 0.01, "Mg": 0.02}, "r²SCAN": {"C": 0.97, "Ge": 0.01, "Mg": 0.02}, "PBEsol": {"C": 0.96, "Ge": 0.01, "Mg": 0.02}}, "isotopes": {"⁷³Ge": {"I": "9/2", "γ/2π_MHz/T": -1.49, "Q_barn": -0.19, "natural_abundance_percent": 7.73, "tests_on_radicals": {"with s-like spin": {"all_electron_a_in_HSE06_MHz": -209, "VASP's_error_percent": {"HSE06": -3, "r²SCAN": -4, "PBEsol": 0}}, "with pure p spin": {"all_electron_a_in_HSE06_MHz": -60.2, "VASP's_error_percent": {"HSE06": -12, "r²SCAN": -18, "PBEsol": 1}}, "VASP's_error_in_b_in_HSE06_percent": -1}}, "²⁵Mg": {"I": "5/2", "γ/2π_MHz/T": -2.608, "Q_barn": 0.199, "natural_abundance_percent": 10.0, "tests_on_radicals": {"with s-like spin": {"all_electron_a_in_HSE06_MHz": -177, "VASP's_error_percent": {"HSE06": 0, "r²SCAN": -6, "PBEsol": 0}}, "VASP's_error_in_b_in_HSE06_percent": 1}}, "¹³C": {"I": "1/2", "γ/2π_MHz/T": 10.708, "natural_abundance_percent": 1.07, "tests_on_radicals": {"with s-like spin": {"all_electron_a_in_HSE06_MHz": 288, "VASP's_error_percent": {"HSE06": 1, "r²SCAN": 9, "PBEsol": 5}}, "with pure p spin": {"all_electron_a_in_HSE06_MHz": 83.2, "VASP's_error_percent": {"HSE06": 5, "r²SCAN": 40, "PBEsol": 19}}, "VASP's_error_in_b_in_HSE06_percent": 3}}}, "about_the_shells": "No symmetry was imposed on the runs. The approximate point group has those of the crystal's operations that keep the nearby atoms within 0.07 Å (0.2 Å in a flexible network, if its bonds match), and the main spins and their couplings within 15%, in HSE06 or on a mesh if one was run. Spins and tensors are averaged over it, since the supercell and its k-point often have less symmetry than the defect. Where they split like nuclei by more than that, the group found is too low. A shell is the nuclei of one element that lie about as far from the defect's middle and whose principal values match within about 5% of the largest, by symmetry or by chance. Its values are their mean, and its place, neighbours and axis are those of one of them. Only the defect's own atoms, those with the most spin and the most strongly coupled are given, and none that lies nearly as close to the defect's image in the next cell. The values are for one frozen structure, whose spin can be gathered on fewer atoms than ESR finds. A real centre that hops or tunnels between like distortions shows their average, and one on another of the host's sites may differ.", "approximate_point_group": "Cs", "shells": [{"nucleus": "⁷³Ge", "count": 1, "role": "the defect's own", "place_Å": "-0.66 0.66 -0.66", "from_the_nearest_atom_with_the_most_spin_Å": 2.01, "neighbours": "4 C at 1.86 to 2.01 Å and 1 Mg at 2.25 Å", "spin_on_each_atom": {"HSE06": 0.014, "DD-PBE0": 0.015, "r²SCAN": 0.012, "PBEsol": 0.015}, "spin_in_its_sphere_in_HSE06": {"s": 0.003, "p": 0.004, "d": 0.006}, "isotropic_a_MHz": {"HSE06": -10.1, "DD-PBE0": -10.6, "r²SCAN": -7.12, "PBEsol": -11.1}, "axial_b_MHz": {"HSE06": -1.28, "DD-PBE0": -1.26, "r²SCAN": -1.23, "PBEsol": -1.2}, "principal_values_in_HSE06_MHz": [-12.7, -8.99, -8.72], "axis_of_b_in_HSE06": "0.62 0.48 0.62", "quadrupole_coupling_eQVzz/h_MHz": {"HSE06": -40.3, "DD-PBE0": -39.1, "r²SCAN": -36.5, "PBEsol": -36.1}, "η_in_HSE06": 0.37}, {"nucleus": "²⁵Mg", "count": 1, "role": "the defect's own", "place_Å": "0.67 -0.58 0.67", "from_the_nearest_atom_with_the_most_spin_Å": 1.81, "neighbours": "9 C at 1.81 to 2.22 Å and 1 Ge at 2.25 Å", "spin_on_each_atom": {"HSE06": 0.022, "DD-PBE0": 0.022, "r²SCAN": 0.02, "PBEsol": 0.023}, "spin_in_its_sphere_in_HSE06": {"s": -0.002, "p": 0.009, "d": 0.017}, "isotropic_a_MHz": {"HSE06": 5.18, "DD-PBE0": 4.49, "r²SCAN": 4.33, "PBEsol": 2.23}, "axial_b_MHz": {"HSE06": -1.86, "DD-PBE0": -1.82, "r²SCAN": -1.77, "PBEsol": -1.68}, "principal_values_in_HSE06_MHz": [7.4, 6.68, 1.46], "axis_of_b_in_HSE06": "-0.43 0.79 -0.43", "quadrupole_coupling_eQVzz/h_MHz": {"HSE06": -17.2, "DD-PBE0": -17.0, "r²SCAN": -17.3, "PBEsol": -16.7}, "η_in_HSE06": 0.35}, {"nucleus": "¹³C", "count": 1, "role": "the one with the most spin in HSE06", "place_Å": "0.71 1.23 0.70", "neighbours": "2 C at 1.44 Å, 1 Mg at 1.81 Å and 1 Ge at 2.01 Å", "spin_on_each_atom": {"HSE06": 0.409, "DD-PBE0": 0.398, "r²SCAN": 0.404, "PBEsol": 0.356}, "spin_in_its_sphere_in_HSE06": {"s": 0.028, "p": 0.267}, "isotropic_a_MHz": {"HSE06": 146, "DD-PBE0": 135, "r²SCAN": 160, "PBEsol": 107}, "core's_part_of_a_in_HSE06_MHz": -56.5, "axial_b_MHz": {"HSE06": 48.4, "DD-PBE0": 47.2, "r²SCAN": 49.1, "PBEsol": 41.6}, "principal_values_in_HSE06_MHz": [243, 98.6, 96.7], "axis_of_b_in_HSE06": "-0.46 0.76 -0.46"}, {"nucleus": "¹³C", "count": 1, "place_Å": "1.94 -0.19 1.95", "from_the_nearest_atom_with_the_most_spin_Å": 2.25, "neighbours": "3 C at 1.45 to 1.53 Å and 1 Mg at 1.84 Å", "spin_on_each_atom": {"HSE06": 0.316, "DD-PBE0": 0.309, "r²SCAN": 0.307, "PBEsol": 0.283}, "spin_in_its_sphere_in_HSE06": {"s": 0.024, "p": 0.212}, "isotropic_a_MHz": {"HSE06": 131, "DD-PBE0": 121, "r²SCAN": 136, "PBEsol": 98.3}, "core's_part_of_a_in_HSE06_MHz": -46.8, "axial_b_MHz": {"HSE06": 39.6, "DD-PBE0": 38.8, "r²SCAN": 39.7, "PBEsol": 34.9}, "principal_values_in_HSE06_MHz": [210, 91.8, 90.7], "axis_of_b_in_HSE06": "0.58 -0.57 0.58"}, {"nucleus": "¹³C", "count": 2, "place_Å": "0.93 2.69 -0.98", "from_the_nearest_atom_with_the_most_spin_Å": 2.24, "neighbours": "4 C at 1.49 to 1.58 Å", "spin_on_each_atom": {"HSE06": 0.019, "DD-PBE0": 0.019, "r²SCAN": 0.019, "PBEsol": 0.018}, "spin_in_its_sphere_in_HSE06": {"s": 0.005, "p": 0.006}, "isotropic_a_MHz": {"HSE06": 35.8, "DD-PBE0": 35.6, "r²SCAN": 37.5, "PBEsol": 35.1}, "core's_part_of_a_in_HSE06_MHz": -0.3, "axial_b_MHz": {"HSE06": 1.55, "DD-PBE0": 1.52, "r²SCAN": 1.53, "PBEsol": 1.36}, "principal_values_in_HSE06_MHz": [38.9, 34.4, 34.1], "axis_of_b_in_HSE06": "0.38 -0.59 0.71"}, {"nucleus": "¹³C", "count": 1, "place_Å": "3.58 -0.07 3.58", "from_the_nearest_atom_with_the_most_spin_Å": 4.27, "neighbours": "4 C at 1.52 to 1.55 Å", "spin_on_each_atom": {"HSE06": 0.013, "DD-PBE0": 0.013, "r²SCAN": 0.012, "PBEsol": 0.013}, "spin_in_its_sphere_in_HSE06": {"s": 0.003, "p": 0.005}, "isotropic_a_MHz": {"HSE06": 20.0, "DD-PBE0": 20.4, "r²SCAN": 21.8, "PBEsol": 21.9}, "core's_part_of_a_in_HSE06_MHz": -0.47, "axial_b_MHz": {"HSE06": 1.21, "DD-PBE0": 1.19, "r²SCAN": 1.15, "PBEsol": 1.07}, "principal_values_in_HSE06_MHz": [22.5, 19.0, 18.7], "axis_of_b_in_HSE06": "0.62 -0.49 0.62"}, {"nucleus": "¹³C", "count": 2, "place_Å": "-0.91 0.82 2.65", "from_the_nearest_atom_with_the_most_spin_Å": 2.56, "neighbours": "4 C at 1.55 to 1.58 Å", "spin_on_each_atom": {"HSE06": 0.012, "DD-PBE0": 0.012, "r²SCAN": 0.013, "PBEsol": 0.012}, "spin_in_its_sphere_in_HSE06": {"s": 0.003, "p": 0.006}, "isotropic_a_MHz": {"HSE06": 18.9, "DD-PBE0": 19.1, "r²SCAN": 20.5, "PBEsol": 19.9}, "core's_part_of_a_in_HSE06_MHz": -0.87, "axial_b_MHz": {"HSE06": 1.41, "DD-PBE0": 1.39, "r²SCAN": 1.43, "PBEsol": 1.27}, "principal_values_in_HSE06_MHz": [21.7, 17.5, 17.4], "axis_of_b_in_HSE06": "0.69 0.41 -0.60"}, {"nucleus": "¹³C", "count": 2, "place_Å": "3.58 -1.89 1.77", "from_the_nearest_atom_with_the_most_spin_Å": 4.37, "neighbours": "4 C at 1.51 to 1.55 Å", "spin_on_each_atom": {"HSE06": 0.013, "DD-PBE0": 0.013, "r²SCAN": 0.013, "PBEsol": 0.014}, "spin_in_its_sphere_in_HSE06": {"s": 0.002, "p": 0.004}, "isotropic_a_MHz": {"HSE06": 15.7, "DD-PBE0": 15.7, "r²SCAN": 16.6, "PBEsol": 15.4}, "core's_part_of_a_in_HSE06_MHz": -0.59, "axial_b_MHz": {"HSE06": 1.21, "DD-PBE0": 1.19, "r²SCAN": 1.18, "PBEsol": 1.07}, "principal_values_in_HSE06_MHz": [18.2, 14.7, 14.4], "axis_of_b_in_HSE06": "-0.56 0.60 -0.57"}], "agreement_between_methods": {"about": "Each is against HSE06. The overlap is 1 − Σ|s − s′|/Σ(|s| + |s′|) over all atoms, and is 1 where their spins are the same. The counts and the mean are over the shells above that have a principal value of 5 MHz or more in HSE06, and the mean is of the changes' sizes, in the principal value whose axis lies nearest to that of HSE06's largest.", "DD-PBE0": {"overlap_of_the_atoms'_spins": 0.98, "shells_with_the_same_sign_of_a": "8 of 8", "same_strongest_shell": true, "mean_change_in_the_largest_principal_value_percent": 3}, "r²SCAN": {"overlap_of_the_atoms'_spins": 0.97, "shells_with_the_same_sign_of_a": "8 of 8", "same_strongest_shell": true, "mean_change_in_the_largest_principal_value_percent": 9}, "PBEsol": {"overlap_of_the_atoms'_spins": 0.91, "shells_with_the_same_sign_of_a": "8 of 8", "same_strongest_shell": true, "mean_change_in_the_largest_principal_value_percent": 13}}, "host_crystal": {"space_group": "Fd-3m", "primitive_cell_Å": ["0.0000 1.7799 -1.7799", "-1.7799 -1.7799 0.0000", "0.0000 1.7799 1.7799"], "supercell_matrix": [[-3, 0, 3], [-3, 0, -3], [-3, -6, -3]], "nearest_image_Å": 10.7}, "run_times": ["a rough start in PBEsol or PBEsol+U, an HSE06 relaxation, and the couplings in HSE06 and then in the three other methods, in VASP (216 atoms): 3,106 s on 16 vCPUs (AMD EPYC)."]}